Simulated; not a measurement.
{"formula": "MgSeO3·2H2O", "space_group": "P2_1/c", "property": "surface energy and band edges", "of": {"face": "(0 0 1)", "termination": "O, with OH at 0.25 Å beneath it as cut"}, "method": {"name": "r²SCAN on a slab, with HSE06 for the band edges that are marked so", "program": "dft", "known_error": "In our tests on ten faces, ionisation energies were on average 0.4 eV off in HSE06 and 0.8 in r²SCAN, and up to 1.1 and 1.7 too low (MgO), and seven faces' affinities 0.3 and 0.4 eV off on average, and up to 0.9 and 1.2; the surface energy is untested."}, "notes": ["The band edges are the crystal's own, and leave out the face's states in the gap.", "The cut parts a slightly buckled plane of atoms, and a face that ends in the whole plane can have very different values.", "The cut breaks 7.1 Mg–O (2.13 to 2.18 Å) bonds per nm², for the two new faces together.", "The slab is bare and stoichiometric. A learned potential (PET-OMat) chose its cut and starting positions, from which r²SCAN relaxed it, with its middle held. A reconstruction may have been missed.", "The remaining notes are on the crystal's structure and ground state.", "The gap in r²SCAN is typically 20 to 30% too narrow, by our tests."], "values": {"surface_energy_J_per_m2": 0.32, "ionisation_energy_eV": 7.45, "electron_affinity_eV": 2.11, "ionisation_energy_hse06_eV": 8.1, "electron_affinity_hse06_eV": 1.72, "gap_at_face_eV": 4.95, "filled_surface_states_above_valence_top_eV": 0.39, "tensile_surface_stress_averaged_over_directions_N_per_m": 0.4, "outer_atoms_move_out_from_slab_middle_A": {"O": -0.37}}, "structure": {"cell": {"a": 6.476, "b": 8.741, "c": 9.217, "beta": 125.24}, "sites": [["Mg", "4e", 0.1669, 0.1384, 0.0166], ["H", "4e", 0.0764, 0.1291, 0.6416], ["H", "4e", 0.298, 0.0688, 0.6294], ["H", "4e", 0.3137, -0.017, 0.2998], ["H", "4e", 0.435, 0.147, 0.3742], ["Se", "4e", 0.2336, 0.6538, 0.337], ["O", "4e", 0.0908, 0.6715, 0.7632], ["O", "4e", 0.136, 0.5942, 0.4652], ["O", "4e", 0.1607, 0.1422, 0.5818], ["O", "4e", 0.4116, 0.0645, 0.292], ["O", "4e", 0.4622, 0.2014, 0.0044]], "relaxed_in": "r²SCAN", "starting_structure": "a measured one from the Crystallography Open Database", "slab": {"atoms": 132, "thickness_A": 22.6, "surface_cell": {"a": 6.48, "b": 8.74, "gamma": 90.0}}}, "ground_state": {"method": "r²SCAN", "program": "dft", "energy_above_hull_meV_per_atom": 0, "magnetic_order": "none"}, "run_times": {"this_property": ["The learned potential PET-OMat, first guess at the structure, which DFT may not use (44 atoms): 10 s on 4 vCPUs (Intel Xeon).", "The learned potential PET-OMat, screening and relaxations of candidate slabs, 4 runs: from 3.0 min (at most 128 atoms, 1 face) to 14 min (at most 200 atoms, 6 faces) on 16 vCPUs, summing to 30 min.", "r²SCAN relaxation in a fixed cell (88 atoms, 6 k-points, cell with vacuum, 7 steps): 45 s on 16 vCPUs (Intel Xeon).", "r²SCAN single point, 2 runs: 10 s (44 atoms, 48 k-points) and 27 s (88 atoms, 12 k-points, cell with vacuum) on 16 vCPUs.", "r²SCAN single point (44 atoms, 40 k-points): 47 s on 4 vCPUs (Intel Xeon Platinum 8488C).", "r²SCAN relaxation in a fixed cell, 5 runs (cell with vacuum): from 36 s (88 atoms, 9 k-points, 7 steps) to 2.4 min (132 atoms, 9 k-points, 16 steps) on 16 vCPUs (AMD EPYC), summing to 5.7 min.", "r²SCAN single point, 9 runs: from 8 s (44 atoms, 36 k-points) to 52 s (132 atoms, 12 k-points, cell with vacuum) on 16 vCPUs (AMD EPYC), summing to 4.1 min.", "r²SCAN single point with band energies, 3 runs (132 atoms, cell with vacuum): from 79 s (12 k-points, bands at 16 k-points) to 1.7 min (12 k-points, bands at 20 k-points) on 16 vCPUs (AMD EPYC), summing to 4.5 min.", "r²SCAN single point with band energies, 2 runs (44 atoms, bands at 1 k-point): 17 s (16 k-points) and 18 s (20 k-points) on 4 vCPUs (AMD EPYC).", "HSE06 single point, 4 runs: from 18 s (44 atoms, 16 k-points) to 88 s (88 atoms, 4 k-points, cell with vacuum) on 16 vCPUs, summing to 3.8 min.", "Together these used 13 vCPU-hours.", "These runs were for 3 cuts of its faces together."]}}